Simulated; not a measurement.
{"formula": "Ge3As4", "space_group": "P-43m", "property": "dielectric response", "method": {"name": "r²SCAN perturbation theory, at 0 K", "program": "dft", "known_error": "In our tests against measurements, in r²SCAN, electronic permittivities of main-group and closed-shell compounds were typically 4% too high (65 crystals), and static ones under 20 were 4% off (85, mostly measured at room temperature)."}, "notes": ["In our tests on crystals that have gaps under 1.5 eV and no Pb or Bi, the electronic permittivity was up to 40% off.", "The indices and the reflectance, at normal incidence, hold well below the gap and above the vibrations, and the polarisability is by Clausius and Mossotti's relation.", "Tensors have x along a and y in the plane of a and b, and a Born tensor is that of the atom at its site's listed position, with a row for each direction of the field.", "The listed frequencies are harmonic, at Γ and transverse, with each degenerate set given once. Stability away from Γ wasn't calculated.", "The static permittivity is for a cell that keeps its shape, so it leaves out any part from a piezoelectric strain."], "caution": "Some of these results are doubtful; see the notes after them.", "values": {"static_permittivity": 17.9, "electronic_permittivity": 16.7, "ionic_permittivity": 1.18, "refractive_index": 4.09, "principal_refractive_indices": [4.09, 4.09, 4.09], "birefringence": 0.0, "reflectance_below_the_gap": 0.369, "electronic_polarisability_Å3_per_formula_unit": 32.7, "static_permittivity_tensor": [[17.9, 0, 0], [0, 17.9, 0], [0, 0, 17.9]], "electronic_permittivity_tensor": [[16.7, 0, 0], [0, 16.7, 0], [0, 0, 16.7]], "born_charges_e": [{"site": "Ge", "mean": 1.77, "tensor": [[1.97, 0, 0], [0, 1.67, 0], [0, 0, 1.67]]}, {"site": "As", "mean": -1.33, "tensor": [[-1.33, 0.26, 0.26], [0.26, -1.33, 0.26], [0.26, 0.26, -1.33]]}], "infrared_active_frequencies_cm-1": [114, 218, 279], "permittivity_that_each_adds": [0.16, 0.38, 0.64], "other_optical_frequencies_cm-1": [78, 193, 205, 245], "highest_polar_longitudinal_frequency_cm-1": 285}, "structure": {"cell": {"a": 5.463}, "sites": [["Ge", "3c", 0, 0.5, 0.5], ["As", "4e", 0.2207, 0.2207, 0.2207]], "relaxed_in": "r²SCAN", "starting_structure": "a calculated one from the Materials Project"}, "ground_state": {"method": "r²SCAN", "program": "dft", "energy_above_hull_meV_per_atom": 56, "magnetic_order": "none"}, "notes_on_the_results": {"notes": ["The k-mesh may be coarse for the vibrations. It wasn't refined further, since a small error in their forces would change the static permittivity by under 4%.", "The least direct gap is only 0.48 eV in r²SCAN, whose gaps are usually too narrow, so the electronic permittivity and the figures that grow with it may be too large. In our tests r²SCAN's ε∞ was 7% above measurement in GaAs, but 29% in Cu₂O, whose band edge has d states.", "Of the 1.18 that the ions add to the mean permittivity, 0.64 comes from the vibration at 279 cm⁻¹ (kinetic energy 67% Ge and 33% As), 0.38 from that at 218 cm⁻¹ (63% Ge and 37% As) and 0.16 from that at 114 cm⁻¹ (72% As and 28% Ge). The polar vibrations' mean frequency, weighted by what each adds and taken over inverse squares, is 202 cm⁻¹.", "The lowest optical vibration's kinetic energy is 54% As and 46% Ge, and the highest one's 67% Ge and 33% As.", "The remaining notes are on the crystal's structure and ground state.", "In r²SCAN, a gap as narrow as this crystal's is often half the real one, or less."]}, "run_times": {"this_property": ["r²SCAN DFPT Γ-point phonons, permittivity and Born charges with their ground state (7 atoms, 256 k-points, 11×11×11 k-mesh for the density and further k-points of its own for the field's response): 39 s on 16 vCPUs (AMD EPYC)."]}}